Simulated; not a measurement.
{"property": "adsorption energy", "adsorbate": "N", "adsorbate_name": "nitrogen atom", "adsorbate_formula": "N", "surface": "Mo(110), with half a layer of O in threefold hollows (2×1)", "series": ["Adsorption of single atoms on Mo(110), with half a layer of O in threefold hollows (2×1), changing the element", "Adsorption of NHx on Mo(110), with half a layer of O in threefold hollows (2×1), changing the number of H", "Adsorption of N on metals with adsorbed O, changing the metal, with its usual cover of O", "Adsorption of N on the metals, nitrides and oxides that meet in selective deposition, changing the surface"], "definition": "The energy of the slab with one adsorbate, less those of the relaxed clean slab and the free adsorbate, so that a negative one means binding. It has no zero-point, thermal or spin–orbit term.", "method": "Plane-wave PAW DFT, with a dipole correction and Gaussian smearing of 0.2 eV, extrapolated to none. r²SCAN+rVV10 relaxed the slabs at a cutoff of 570 eV with a Γ-centred 3×3 mesh. rev-vdW-DF2, vdW-DF2 and RPBE each relaxed the lowest structure and its references again, with no search of its own (so a looser form may be lower in it) and with the slab scaled to its own lattice, at 510 eV (570 for vdW-DF2). The free adsorbate is in a box, at Γ with 0.01 eV of smearing. The DFT code's cutoffs are the middle of a smooth edge, and its single points have its search for lower electronic states. The slab's runs have no spin, and that with the adsorbate was tested for a magnetic state.", "slab": "The slab was cut from the bulk crystal, with 4 atomic layers. The lowest 2 are held at the bulk's places. Its cell has 64 Mo and 8 O, and one adsorbate on one side, which is 0.89 per nm².", "search": "The learned potential PET-MAD with D3 and another learned potential proposed poses from 128 starts and 8 further moves. DFT took a few steps in 8 trials, and went on to relax 3. The search didn't look for reactions with the surface or for sites beneath it, which may lie lower. Starts were put in contact, so a barrier may lie between the gas and a structure here.", "known_errors": "This sort of face wasn't checked against measurements. On others r²SCAN+rVV10 mostly bound small adsorbates too strongly, with mean errors of 23% for atoms, radicals and CO on bare metals, 31% for other molecules there and 41% on bare conducting compounds. Against the RPA on its own structures, on Cu, Ru, Mo and TiN, r²SCAN+rVV10 bound molecules more strongly by 0.42 eV on average (44%, in 38 cases), and atoms and radicals by 0.45 eV (12%, in 17). rev-vdW-DF2 did so by 21% and 13%. In 70 random cases, two searches that were at least as thorough as this one differed by over 0.05 eV in five (by up to 1.2 eV, or about 50%), and in a sixth only one of them found a minimum with the molecule whole. So a lower structure is missed in a few per cent or more. In 25 cases, 1.3 to 2 times the area moved the energy by 0.02 eV on average (1%), and 0.19 at most. On ten metallic faces two more held layers moved CO's and O's energies by 0.06 eV on average (2%), and by 0.13 at most.", "notes": ["The pattern of O is borrowed from W(110)."], "adsorption_energy_eV": {"r²SCAN+rVV10": -5.98, "rev-vdW-DF2": -6.28, "vdW-DF2": -5.8, "RPBE": -5.75}, "agreement": "The 4 functionals agree on the sign. They span 0.53 eV, or 9% of r²SCAN+rVV10's value.", "the_same_from_half_of_N2_eV": {"r²SCAN+rVV10": -1.19, "rev-vdW-DF2": -1.12, "vdW-DF2": -0.69, "RPBE": -0.69}, "in_r²SCAN+rVV10": {"geometry": {"about": "A bond here is a distance within 0.4 Å of the sum of two covalent radii, or 0.3 Å with H.", "binding": "It is bonded to 4 Mo of the surface.", "bonds_to_the_surface": {"adsorbate N to surface Mo (which had 1 O among its neighbours)": {"ang": [1.95, 2.16], "bond_index_ICOBI": [0.76, 0.45]}, "adsorbate N to surface Mo (which had 2 O among its neighbours)": {"ang": [2.02, 2.05], "bond_index_ICOBI": [0.59, 0.65]}}, "height_of_its_lowest_N_over_the_outermost_O_ang": -0.46, "largest_move_in_the_slab_but_for_H_ang": {"Mo": 0.33}, "shortest_distance_to_its_periodic_images_ang": 10.89}, "parts_of_the_energy_eV": {"straining_the_slab": 0.98, "joining_the_two_in_those_shapes": -6.96}, "rVV10's_term_within_the_whole_eV": -0.13, "bader_charges_e": {"net_on_the_adsorbate's_atoms": -1.34, "at_its_closest_bonds_before_and_after": {"surface Mo (which had 2 O among its neighbours)": [0.62, 0.94], "surface Mo (which had 1 O among its neighbours)": [0.37, 0.77]}}, "work_function_clean_and_covered_eV": [5.17, 5.25], "d_band_centre_of_the_clean_site_from_the_fermi_level_eV": {"Mo": -0.37}, "moments_muB": {"free_adsorbate": 3.0, "clean_slab": 0.0, "slab_with_the_adsorbate": 0.0, "of_which_on_the_adsorbate_by_hirshfeld": 0.0}, "vibrations": {"about": "Harmonic and unscaled. The slab is fixed. Modes against the surface are rough, and those under 100 cm⁻¹ aren't listed.", "adsorbed_per_cm": [649, 457, 349], "change_of_zero_point_energy_on_adsorption_eV": 0.09}, "other_relaxed_structures": [{"binding": "It is bonded to 3 Mo of the surface, in a hollow with no atom of the next layer beneath it.", "closest_bonds": ["adsorbate N to surface Mo (which had 2 O among its neighbours), 1.94 Å", "adsorbate N to surface Mo (which had 1 O among its neighbours), 1.96 Å"], "energy_from_the_same_zero_eV": -5.96}], "structure": {"about": "In Å, from the slab's nearest atom, with z along the outward normal.", "cell_ang": [[10.891, 0.0, 0.0], [-3.63, 10.268, 0.0], [0.0, 0.0, 25.0]], "adsorbate": ["N -0.96 -1.56 0.68"], "nearest_atoms_of_the_slab": ["Mo 0.00 0.00 0.00", "Mo -2.03 -3.15 0.05", "Mo -2.63 -0.49 0.18", "Mo 0.62 -2.83 -0.06", "O -3.45 -2.15 1.19", "Mo -1.00 -1.60 -2.26", "O 2.10 -1.97 1.09", "O 1.42 0.70 1.19", "O -2.46 -4.74 1.17", "O -4.11 0.48 1.07"]}}, "as_the_other_functionals_relaxed_it": {"rev-vdW-DF2": {"lattice_longer_by_percent": 0.1, "bond_from_its_N_to_Mo_ang": 1.96}, "vdW-DF2": {"lattice_longer_by_percent": 2.7, "bond_from_its_N_to_Mo_ang": 1.99}, "RPBE": {"lattice_longer_by_percent": 1.0, "bond_from_its_N_to_Mo_ang": 1.97}}, "orbital_levels_from_the_vacuum_eV": {"about": "An empty level within 1.2 eV of the vacuum is left out.", "r²SCAN+rVV10": {"free_adsorbate": {"highest_filled": -8.85, "lowest_empty": -3.11}}}, "runs_below": "They are those on the slab with its adsorbate, and any that ran out of memory. The references' had like inputs, and are left out with their warnings. The first steps were stopped after six on purpose, which the DFT code can call a failure.", "run_times": ["relaxations with a learned potential, and not DFT (73 atoms): 11 s on one shared H100.", "search for poses with the learned potential PET-MAD-S 1.6.0 and D3 (73 atoms): 295 s on 16 vCPUs (AMD EPYC).", "r²SCAN+rVV10 first steps from several poses in the DFT code, 2 runs (73 atoms): 1,468 to 1,704 s each on 8 vCPUs (AMD EPYC).", "r²SCAN+rVV10 relaxation (73 atoms): 330 s on 8 vCPUs (AMD EPYC).", "r²SCAN+rVV10 forces at displaced structures, for vibrations, in the DFT code (73 atoms): 805 s on 8 vCPUs (AMD EPYC).", "r²SCAN+rVV10 single point (73 atoms): 1,067 s on 16 vCPUs (AMD EPYC).", "r²SCAN+rVV10 single point (73 atoms): 551 s on 8 vCPUs (AMD EPYC).", "run in the DFT code that needed more memory: 453 s on 8 vCPUs (AMD EPYC).", "rev-vdW-DF2 relaxation (73 atoms): 408 s on 8 vCPUs (AMD EPYC).", "rev-vdW-DF2 single point (73 atoms): 112 s on 8 vCPUs (AMD EPYC).", "vdW-DF2 relaxation (73 atoms): 488 s on 8 vCPUs (AMD EPYC).", "vdW-DF2 single point (73 atoms): 165 s on 8 vCPUs (AMD EPYC).", "RPBE relaxation (73 atoms): 278 s on 8 vCPUs (AMD EPYC).", "RPBE single point (73 atoms): 120 s on 8 vCPUs (AMD EPYC)."]}